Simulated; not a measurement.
{"formula": "Cr2RuRh9", "space_group": "P4/mmm", "property": "relaxed structure and formation energy", "method": {"name": "r²SCAN", "program": "dft", "known_error": "On magnetic metals in our tests, it missed measured formation enthalpies by 0.08 eV per atom and volumes by 2% on average. Its competing phases and elements may have used any of our builds. Put on one zero, their energies agreed within 0.13 meV per atom in nine of ten, but about one magnetic run in fifty ended in another state."}, "notes": ["A learned potential took the relaxation's first steps, and DFT finished it. No distortion of lower symmetry was looked for, except any that an order of spins or orbitals brings, so the crystal may be unstable against one.", "The hull is built from a list of measured and predicted phases of these elements, in the same method. Most of those were relaxed by a learned potential and then loosely by DFT, which in a few left the potential's cell as it was.", "In our tests the cohesive energies of 22 transition metals missed by 0.4 eV per atom on average, and a compound carries its elements' errors in proportion.", "The states at the Fermi level are averaged over about 0.1 eV.", "A label such as Rh1 counts that element's sites, in the structure's order.", "The formation energy is relative to antiferromagnetic bcc Cr, hcp Ru and fcc Rh.", "Our list of phases has no other structure of this formula, so none was compared.", "r²SCAN puts the magnetic metals Cr, Fe and Co too low in energy beside many of their compounds, so one that has been made can seem unstable, most of all where that element is among its competing phases. In our tests, the formation energies of CoSb, Co₂P, Zr₂Co, HfCo₂, FeGe, FeSi and Cr₃Si lay about 0.1 to 0.2 eV per atom above measured ones, but those of Pt's alloys with Cr or Fe (CrPt₃, FePt, FePt₃ and Fe₃Pt) lay about as far below.", "r²SCAN can give a metal moments that are too large, or that the real one lacks, and can choose the wrong order."], "structure": {"cell": {"a": 3.787, "c": 11.388}, "sites": [["Cr", "2g", 0, 0, 0.3374], ["Ru", "1a", 0, 0, 0], ["Rh", "1c", 0.5, 0.5, 0], ["Rh", "2e", 0, 0.5, 0.5], ["Rh", "2h", 0.5, 0.5, 0.3324], ["Rh", "4i", 0, 0.5, 0.1655]], "relaxed_in": "r²SCAN", "before_relaxation": {"source": "a calculated one from the Alexandria database", "space_group": "P4/mmm", "cell": {"a": 3.816, "c": 11.456}, "sites": [["Cr", "2g", 0, 0, 0.3374], ["Ru", "1a", 0, 0, 0], ["Rh", "1c", 0.5, 0.5, 0], ["Rh", "2e", 0, 0.5, 0.5], ["Rh", "2h", 0.5, 0.5, 0.3332], ["Rh", "4i", 0, 0.5, 0.1673]]}}, "values": {"formation_energy_eV_per_atom": -0.091, "energy_above_hull_meV_per_atom": 14, "cohesive_energy_eV_per_atom": 5.28, "band_gap_eV": 0.0, "states_at_fermi_level_per_eV_per_atom": 0.93, "unenhanced_sommerfeld_coefficient_mJ_per_K2_per_mol_of_atoms": 2.19, "density_g_per_cm3": 11.5, "volume_Å3_per_atom": 13.61, "magnetic_order": "antiferromagnetic", "kind_of_order_is_decided_in_this_method": true, "net_moment_μB_per_formula_unit": 0.0, "dimensions_of_bonding": 3, "is_polar": false, "nearest_neighbours_Å": {"Cr–Rh": 2.65, "Rh–Rh": 2.67, "Ru–Rh": 2.67}, "neighbours": {"Cr": "12 Rh (4 at 2.65, 4 at 2.68 and 4 at 2.72 Å) [cuboctahedron]", "Ru": "12 Rh (8 at 2.67 and 4 at 2.68 Å) [cuboctahedron]", "Rh1": "8 Rh at 2.67 Å and 4 Ru at 2.68 Å [cuboctahedron]", "Rh2": "4 Cr at 2.65 Å and 8 Rh (4 at 2.68 and 4 at 2.69 Å) [cuboctahedron]", "Rh3": "4 Cr at 2.68 Å and 8 Rh (4 at 2.68 and 4 at 2.69 Å) [cuboctahedron]", "Rh4": "2 Ru at 2.67 Å, 8 Rh (2 at 2.67 and 6 at 2.68 Å) and 2 Cr at 2.72 Å [cuboctahedron]"}, "shortest_distances_of_other_pairs_Å": {"Cr–Cr": 3.7, "Ru–Ru": 3.79, "Cr–Ru": 3.84}, "lowest_mixture_of_other_formulas": [{"formula": "CrRh3", "space_group": "Pm-3m", "share_of_atoms": 0.667, "formation_energy_eV_per_atom": -0.155, "structure_is_from": "the Materials Project"}, {"formula": "RuRh8", "space_group": "I4/mmm", "share_of_atoms": 0.214, "formation_energy_eV_per_atom": -0.002, "structure_is_from": "Alexandria"}, {"formula": "RuRh", "space_group": "P-3m1", "share_of_atoms": 0.119, "formation_energy_eV_per_atom": -0.008, "structure_is_from": "Alexandria"}], "energy_above_that_mixture_meV_per_atom": 14}, "run_times": {"relaxation_and_ground_state": ["The learned potential PET-OMat, first guess at the structure, which DFT may not use (12 atoms): 8 s on 4 vCPUs (Intel Xeon).", "r²SCAN single point, 2 runs (12 atoms, spin-polarised): 36 s (50 k-points) and 88 s (288 k-points, light settings) on 4 vCPUs (Intel Xeon).", "r²SCAN relaxation, 2 runs (spin-polarised): 25 s (12 atoms, 256 k-points, 5 steps) and 43 s (24 atoms, 324 k-points, 4 steps) on 16 vCPUs.", "r²SCAN single point, 4 runs (12 atoms, light settings): from 19 s (288 k-points) to 47 s (288 k-points, spin-polarised) on 4 vCPUs (Intel Xeon), summing to 2.1 min.", "r²SCAN single point, 14 runs (spin-polarised): from 12 s (24 atoms, 144 k-points, light settings) to 57 s (48 atoms, 96 k-points, light settings) on 16 vCPUs, summing to 6.8 min.", "r²SCAN single point with band energies (24 atoms, 324 k-points, bands at 77 k-points, spin-polarised): 44 s on 16 vCPUs (AMD EPYC).", "Together these used 2.6 vCPU-hours."]}}